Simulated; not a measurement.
{"formula": "C13H12N2O4S2", "space_group": "P-1", "property": "Bader charges", "method": {"name": "r²SCAN+rVV10, with Bader's analysis of the density", "program": "our DFT code", "known_error": "In our tests on over 100 crystals, our DFT code's and VASP's mean charges of an element differed by 0.01 e in the median, and by about 0.3 e at most, in perchlorates, where our DFT code's match a calculation with all the electrons."}, "notes": ["Sites are numbered by element in the order of the structure's list, and are given only where an element's atoms differ by 0.05 e or more.", "A Bader charge is not an oxidation state: in a salt it's usually smaller, and in an alloy it also counts how the atoms share the space.", "Our own script averages the atoms' charges, and gives any maximum of the density on a bond between two like atoms of a non-metal or metalloid to those atoms."], "caution": "The crystal's structure or ground state is in some doubt; see the notes after the results.", "structure": {"cell": {"a": 7.822, "b": 9.981, "c": 10.546, "alpha": 75.89, "beta": 65.3, "gamma": 70.72}, "sites": [["C", "2i", -0.012, 0.0599, 0.226], ["C", "2i", 0.0313, 0.3195, 0.4483], ["C", "2i", 0.008, 0.8307, 0.1831], ["C", "2i", 0.0907, 0.0564, 0.7362], ["C", "2i", 0.1617, 0.0634, 0.1104], ["C", "2i", 0.1617, 0.6215, 0.0566], ["C", "2i", 0.182, 0.8336, 0.0648], ["C", "2i", 0.2594, 0.9513, 0.0295], ["C", "2i", 0.3672, 0.574, 0.7356], ["C", "2i", 0.3915, 0.9488, 0.3668], ["C", "2i", 0.4314, 0.4729, 0.8492], ["C", "2i", 0.4881, 0.3555, 0.3778], ["C", "2i", 0.4595, 0.7254, 0.4977], ["H", "2i", 0.0395, 0.5672, 0.5678], ["H", "2i", 0.087, 0.8497, 0.7143], ["H", "2i", 0.068, 0.2701, 0.3557], ["H", "2i", 0.0615, 0.7329, 0.4576], ["H", "2i", 0.2246, 0.0591, 0.6464], ["H", "2i", 0.2191, 0.156, 0.0837], ["H", "2i", 0.2437, 0.9495, 0.3842], ["H", "2i", 0.4018, 0.0556, 0.3637], ["H", "2i", 0.3939, 0.9524, 0.9396], ["H", "2i", 0.4921, 0.9033, 0.27], ["H", "2i", 0.5027, 0.3672, 0.8134], ["H", "2i", 0.4645, 0.4919, 0.1321], ["O", "2i", 0.2055, 0.3009, 0.4735], ["O", "2i", 0.2054, 0.5998, 0.7331], ["O", "2i", 0.4447, 0.8648, 0.4838], ["O", "2i", 0.432, 0.6694, 0.4212], ["N", "2i", 0.2642, 0.7144, 0.9953], ["N", "2i", 0.3266, 0.3708, 0.3644], ["S", "2i", 0.0509, 0.3282, 0.7968], ["S", "2i", 0.2285, 0.4515, 1.0095]], "relaxed_in": "r²SCAN+rVV10", "starting_structure": "a measured one from the Crystallography Open Database"}, "values": {"mean_charges_e": {"C": 0.36, "H": 0.07, "O": -1.06, "N": -0.91, "S": 0.25}, "charges_of_unlike_sites_e": {"C1": -0.03, "C2": 0.42, "C3": -0.23, "C4": -0.01, "C5": -0.04, "C6": 0.38, "C7": 0.48, "C8": -0.02, "C9": 1.09, "C10": 0.4, "C11": -0.13, "C12": 0.66, "C13": 1.7, "H1": 0.07, "H2": 0.07, "H3": 0.06, "H4": 0.07, "H5": 0.08, "H6": 0.05, "H7": 0.06, "H8": 0.08, "H9": 0.05, "H10": 0.06, "H11": 0.11, "H12": 0.13, "O1": -0.72, "O2": -1.18, "O3": -1.14, "O4": -1.2, "N1": -1.27, "N2": -0.55}, "mean_basin_volumes_Å3": {"C": 9.4, "H": 6.6, "O": 14.9, "N": 15.5, "S": 24.9}}, "ground_state": {"method": "r²SCAN+rVV10", "program": "our DFT code", "energy_above_hull_meV_per_atom": 317, "magnetic_order": "none"}, "notes_on_the_results": {"notes": ["The basins leave out 3% of the cell, where the density is under 0.001 electrons per bohr³.", "The remaining notes are on the crystal's structure and ground state.", "Its volume ends 8% smaller than in the measured structure from which it began. The calculation leaves out thermal and zero-point expansion.", "In our tests on crystals of molecules, so narrow a gap in r²SCAN+rVV10 was typically 25 to 40% narrower than HSE06's, which may itself be too narrow."]}, "run_times": {"this_property": ["Our DFT code, r²SCAN+rVV10 single point with Bader charges (66 atoms, 60 k-points): 37 s on 16 vCPUs (AMD EPYC)."]}}